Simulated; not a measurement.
{"formula": "Ni2GeTe", "space_group": "Pmmn", "property": "Bader charges", "method": {"name": "r²SCAN, with Bader's analysis of the density", "program": "our DFT code", "known_error": "In our tests on over 100 crystals, our DFT code's and VASP's mean charges of an element differed by 0.01 e in the median, and by about 0.3 e at most, in perchlorates, where our DFT code's match a calculation with all the electrons."}, "notes": ["A Bader charge is not an oxidation state: in a salt it's usually smaller, and in an alloy it also counts how the atoms share the space.", "Our own script averages the atoms' charges, and gives any maximum of the density on a bond between two like atoms of a non-metal or metalloid to those atoms.", "Electrons between the atoms, as in an electride, count as an atom's unless the density has a maximum there.", "The values leave out spin–orbit coupling."], "structure": {"origin_choice": 2, "cell": {"a": 3.845, "b": 5.068, "c": 6.527}, "sites": [["Ni", "4e", 0.25, 0.507, 0.2302], ["Ge", "2a", 0.25, 0.25, 0.9195], ["Te", "2b", 0.25, 0.75, 0.5995]], "relaxed_in": "r²SCAN", "starting_structure": "a calculated one from the Open Quantum Materials Database"}, "values": {"mean_charges_e": {"Ni": -0.06, "Ge": 0.18, "Te": -0.06}, "mean_basin_volumes_Å3": {"Ni": 12.2, "Ge": 16.3, "Te": 22.9}}, "ground_state": {"method": "r²SCAN", "program": "our DFT code", "energy_above_hull_meV_per_atom": 85, "magnetic_order": "none"}, "notes_on_the_results": {"notes": ["The remaining notes are on the crystal's structure and ground state.", "The crystal's relaxation began in space group P2_1/m with 8 atoms in the primitive cell, and ended within 0.03 Å of the higher symmetry of space group Pmmn."]}, "run_times": {"this_property": ["Our DFT code, r²SCAN single point with Bader charges (8 atoms, 700 k-points): 15 s on 16 vCPUs (Intel Xeon)."]}}